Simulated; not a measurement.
{"formula": "LaGeBO5", "space_group": "P3_1", "property": "surface energy and band edges", "of": {"face": "(0 1 -1 2)", "terminations": ["O, with BO (out of BO2) at 0.30 Å and O at 0.90 Å beneath it as cut", "BO, with O at 0.23 Å, O (out of BO2) at 0.38 Å and O at 0.96 Å beneath it as cut"]}, "method": {"name": "r²SCAN on a slab", "program": "dft"}, "notes": ["The cut isn't flat, but goes round some atoms.", "The cut breaks 13.3 La–O (2.41 to 2.73 Å), 2.0 B–O (1.45 to 1.46 Å) and 2.0 Ge–O (1.78 Å) bonds per nm², for the two new faces together.", "The slab's two sides differ, so its energy and stress are their means, and any pair of numbers is in the order of the terminations.", "The slab is bare and stoichiometric. A learned potential (PET-OMat) chose its cut.", "The remaining notes are on the crystal's structure and ground state.", "The gap in r²SCAN is typically 20 to 30% too narrow, by our tests."], "caution": "Some of these results are doubtful; see the notes after them.", "values": {"mean_surface_energy_J_per_m2": null, "ionisation_energy_eV": null, "electron_affinity_eV": null}, "structure": {"cell": {"a": 7.016, "c": 6.866}, "sites": [["La", "3a", 0.0017, 0.412, 0], ["Ge", "3a", 0.4207, 0.006, 0.167], ["B", "3a", 0.0144, 0.8992, 0.9736], ["O", "3a", 0.0137, 0.0571, 0.11], ["O", "3a", 0.1394, 0.6126, 0.6728], ["O", "3a", 0.1549, 0.3479, 0.3452], ["O", "3a", 0.3266, 0.1419, 0.3257], ["O", "3a", 0.5478, 0.3897, 0.6564]], "relaxed_in": "r²SCAN", "starting_structure": "a measured one from the Crystallography Open Database", "slab": {"atoms": 144, "thickness_A": 17.9, "surface_cell": {"a": 7.02, "b": 13.96, "gamma": 90.0}}}, "ground_state": {"method": "r²SCAN", "program": "dft", "energy_above_hull_meV_per_atom": 0, "magnetic_order": "none"}, "notes_on_the_results": {"notes": ["As cut, the slab has an electric field inside, from a polar cut or from charge that passes between its sides, and it wasn't relaxed. Another termination of this face needn't have one. Such a field tilts a slab's levels, and makes its energy depend on its thickness. So its figures are unreliable, and none is given as a value."], "on_the_method": {"known_error": "None applies, since it gives no value."}}, "run_times": {"this_property": ["The learned potential PET-OMat, first guess at the structure, which DFT may not use (24 atoms): 11 s on 4 vCPUs (AMD EPYC).", "The learned potential PET-OMat, screening and relaxations of candidate slabs, 4 runs (at most 128 atoms): from 3.0 min (1 face) to 9.8 min (13 faces) on 16 vCPUs, summing to 20 min.", "r²SCAN single point, 22 runs: from 11 s (24 atoms, 54 k-points) to 11 min (144 atoms, 32 k-points, cell with vacuum) on 16 vCPUs (AMD EPYC), summing to 68 min.", "r²SCAN single point, 3 runs (24 atoms): from 25 s (36 k-points) to 29 s (42 k-points) on 4 vCPUs (AMD EPYC), summing to 80 s.", "r²SCAN relaxation in a fixed cell, 4 runs (cell with vacuum): from 41 s (48 atoms, 9 k-points, 7 steps) to 8.1 min (144 atoms, 6 k-points, 17 steps) on 16 vCPUs (AMD EPYC), summing to 12 min.", "r²SCAN single point with band energies, 2 runs (cell with vacuum): 85 s (72 atoms, 9 k-points, bands at 20 k-points) and 5.6 min (144 atoms, 6 k-points, bands at 17 k-points) on 16 vCPUs (AMD EPYC).", "r²SCAN single point with band energies, 2 runs (24 atoms, bands at 1 k-point): 12 s (18 k-points) and 15 s (3×3×3 k-mesh) on 4 vCPUs (AMD EPYC).", "HSE06 single point with band energies (24 atoms, 18 k-points, bands at 2 k-points): 27 s on 16 vCPUs (AMD EPYC).", "HSE06 single point (48 atoms, 4 k-points, cell with vacuum): 17 min on 16 vCPUs (AMD EPYC).", "Together these used 33 vCPU-hours.", "These runs were for 6 cuts of its faces together."]}}